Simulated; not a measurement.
{"formula": "Mg3As2", "space_group": "Ia-3", "property": "point defect", "of": {"defect": "Sc on Mg's site"}, "method": {"name": "r²SCAN supercell at one k-point, searched from several starting structures in PBEsol, corrected for its size, and set against HSE06's band edges", "program": "VASP 6.6.1, with our DFT code for the band edges and the permittivity, and pydefect 0.10.1 for the correction"}, "notes": ["Aligned by the mean electrostatic potential, HSE06's valence-band top lies 0.24 eV below r²SCAN's, and its conduction-band bottom 0.03 eV below r²SCAN's, whose gap is 1.85 eV with the supercell's settings. Unless it is said below, a deep level stays put while those edges move, so its depth changes by that edge's shift.", "Where Sc has a partly filled d or f shell, its levels are less sure, since r²SCAN misplaces such a shell.", "Only the nearest neighbours are listed, so longer bonds may be left out.", "The remaining notes are on the crystal's structure and ground state.", "The gap in r²SCAN is typically 20 to 30% too narrow, by our tests."], "values": {"host_band_gap_eV": 2.05, "stable_charges": [1, 0], "further_charges_may_be_stable": true, "transition_levels": [{"charges": "+1/0", "above_valence_band_eV": 1.87, "below_conduction_band_eV": 0.18, "kind": "electron localised at the defect"}], "formation_energy_with_fermi_level_at_valence_band_top_eV": {"+1": -0.75, "0": 1.11, "-1": 3.73}, "formation_energy_with_fermi_level_in_mid_gap_eV": 0.27, "growth_for_these_energies": {"favours_the_defect": "most", "chemical_potentials_from_elements_at_0_K_eV": {"Sc": -1.2, "Mg": 0.0}, "in_equilibrium_with": ["elemental Mg", "solid ScAs from the Materials Project"]}, "unpaired_electrons": {"+1": 0, "0": 1}, "capture_of_a_carrier": {"charge_before": 0, "captures": "hole", "zero_phonon_line_eV": 1.87, "relaxation_energy_eV": 0.17, "mean_phonon_energy_meV": 33, "huang_rhys_factor": 5.2, "classical_barrier_to_nonradiative_capture_eV": 4.18, "emission_peak_if_radiative_eV": 1.69, "emission_width_at_300_K_eV": 0.24}}, "structure": {"cell": {"a": 12.362}, "sites": [["Mg", "48e", 0.105, 0.1357, 0.6295], ["As", "8a", 0, 0, 0], ["As", "24d", 0.2722, 0, 0.25]], "relaxed_in": "r²SCAN", "starting_structure": "a calculated one from the Materials Project"}, "ground_state": {"method": "r²SCAN", "program": "our DFT code", "energy_above_hull_meV_per_atom": 0, "magnetic_order": "none"}, "notes_on_the_results": {"notes": ["Charges from +1 to −3 were calculated, in a supercell of 80 atoms whose images lie 12.4 Å apart. There, at one mean-value k-point, away from Γ, VASP relaxed 20 defect structures with PBEsol, and then, with r²SCAN, the best at each charge that the defect held. A relaxation stops, often at its first step in the second functional, once it is predicted to gain under 4 meV more in the first or 8 meV in the second, and that gain is counted. One that runs out of steps may have up to 50 meV left. The size correction (after Kumagai and Oba) uses a static permittivity of 11.7.", "At the level (+1/0) the electron is localised on a single Sc (one with 4 As neighbours). Its energy is taken from the orbital that it fills, in the distorted cell with that orbital empty, since r²SCAN would spread it out, and moves with the conduction-band bottom from r²SCAN to HSE06. It isn't known whether the defect can turn negative, since no starting structure put a second electron into the first one's distortion.", "At a charge of +1, it has 4 As at 2.64 to 2.66 Å, where Mg had 4 As at 2.61 to 2.71 Å. At a charge of 0 the defect has the localised electron. 73% of its orbital is on one Sc. The Sc's 4 bonds to As, of 2.64 to 2.66 Å, lengthen by between 0.01 and 0.05 Å. Farther out, two Mg at 3.35 to 4.50 Å move most, by 0.06 Å.", "At a charge of 0 the defect can capture a hole from the valence-band top, which frees 1.87 eV. The atoms then move, by 1.0 amu^½ Å in mass-weighted distance, and give 0.17 eV to phonons, so the emission peaks at 1.69 eV. Of that relaxation, 0.08 eV is the correction for the cell's size, mostly for the ions' polarisation beyond it. The motion and its forces are only those within the cell. By the forces that set off that motion, the phonons' mean energy is 33 meV, and so the Huang–Rhys factor is 5.2. That makes the band 0.18 eV wide at half its height in the cold, and 0.24 eV at 300 K. The two states' parabolas cross 4.2 eV up, which is the classical barrier to capture without light. Any error in HSE06's gap passes into these energies. Stiff modes rule the phonons' mean energy, so the Huang–Rhys factor is a lower bound. In our tests in GaN, this method's emission peaks were 0.15 to 0.9 eV too low.", "With the Fermi level less than 0.75 eV above the valence-band top its energy is below zero, so it would form until it had pushed the Fermi level back."], "on_the_method": {"known_error": "Twenty donors' levels were 0.15 eV from measured ones on average, but the seven deeper than 0.1 eV were 0.4 off and the worst 1.4; formation energies were 0.5 eV off for Schottky and Frenkel pairs, nearly all in halides, and a like calculation of neutral oxygen vacancies was 0.8 eV off."}}, "run_times": {"this_property": ["Our DFT code, r²SCAN single point (40 atoms, 3×3×3 k-mesh): 24 s on 4 vCPUs (Intel Xeon).", "Our DFT code, HSE06 single point (40 atoms, 2×2×2 k-mesh): 64 s on 32 vCPUs (Intel Xeon).", "Our DFT code, r²SCAN single point with band energies (40 atoms, 3×3×3 k-mesh, bands at 4 k-points): 10 s on 16 vCPUs (Intel Xeon).", "Our DFT code, r²SCAN DFPT Γ-point phonons, permittivity and Born charges with their ground state (40 atoms, 3×3×3 k-mesh, further k-points of its own for the field's response): 2.6 min on 16 vCPUs (AMD EPYC).", "pydefect, finite-size charge corrections, 28 runs: 2 to 4 s each on 4 vCPUs, summing to 69 s.", "Its runs, timed or not, include those on the perfect crystal, and any on an element, but not those behind its hull of competing phases."]}}